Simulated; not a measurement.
{"formula": "SrPdSnGe2", "space_group": "I4mm", "property": "optical response and colour of a metal", "method": {"name": "r²SCAN", "program": "dft", "known_error": "In our tests on 21 metals, its reflectance near 633 nm missed the measured one by 4 percentage points in the median, but by 19 to 28 in copper, TiN and AuAl₂, and in an earlier test by 38 in VN."}, "notes": ["The spectrum is that of independent particles, without local fields or spin–orbit coupling. The free electrons' damping isn't calculated, but taken as 0.1 eV. The transitions between bands are smeared by 0.1 eV, and their lifetimes, which would smooth peaks and dips, are left out.", "A reflectance is a flat surface's at normal incidence, and the colour is that of its mirror reflection in daylight. They and ε are means over polarisations. The film is free-standing and has that mean ε, and the sunlight is AM1.5G. The sphere is far smaller than the wavelength, and a value for a range is a mean over photon energy. The dip is the lowest clear local minimum from 390 to 750 nm, and its place is only rough.", "The lowest plasmon is taken as the first energy at which ε₁ rises through zero with an ε₂ under 2, or under 5 if that zero is sharp. The strongest peak of energy loss can lie far higher. Over 8 eV ε₁ often grazes zero, so the plasmon can be many eV wide, and another zero could have counted. Its energy hasn't been tested against measurement."], "values": {"unscreened_plasma_energy_of_free_electrons_eV": 5.49, "least_unscreened_plasma_energy_over_polarisations_eV": 4.35, "polarisation_of_plasmon_and_onset": "across c", "lowest_plasmon_eV": 13.6, "interband_onset_eV": null, "reflectance_percent": {"450 nm": 50, "550 nm": 50, "633 nm": 52, "650 nm": 54}, "permittivity_at_633_nm": {"ε1": -1.4, "ε2": 13}, "dip_in_reflectance": {"wavelength_nm": 600, "reflectance_percent": 50}, "interband_ε2": {"0.5 eV": 65, "0.75 eV": 21, "1 eV": 22, "1.25 eV": 20, "1.5 eV": 16, "2 eV": 13, "3 eV": 16, "5 eV": 6.7}, "plasmonic_quality_−ε1/ε2_at_633_nm": 0.11, "colour_CIELAB": {"L*": 76, "a*": 1, "b*": 0, "C*": 1}, "sunlight_absorbed_by_an_opaque_piece_percent": 40, "daylight_through_a_10_nm_film_percent": 30, "width_of_hyperbolic_range_eV": 0.0, "absorption_of_a_small_sphere_in_water_um2_per_um3": {"400 to 700 nm": 16, "700 to 1350 nm": 5.9}, "mean_interband_ε2_from_800_to_2500_nm": 24}, "structure": {"cell": {"a": 4.649, "c": 10.48}, "sites": [["Sr", "2a", 0, 0, 0], ["Pd", "2a", 0, 0, 0.3496], ["Sn", "2a", 0, 0, 0.6025], ["Ge", "4b", 0, 0.5, 0.2554]], "relaxed_in": "r²SCAN", "starting_structure": "a calculated one from the Open Quantum Materials Database"}, "ground_state": {"method": "r²SCAN", "program": "dft", "energy_above_hull_meV_per_atom": 31, "magnetic_order": "none"}, "notes_on_the_results": {"notes": ["The free electrons' plasma energy is 5.49 eV (6.0 across c and 4.4 along c). The plasmon is given for light polarised across c, where the crystal conducts best. With the transitions between bands, the lowest plasmon lies at 13.60 eV, where that polarisation's ε₁ rises through zero and ε₂, with the free electrons' part, is 0.64.", "For light polarised across c, the ε₂ of the transitions between bands is already over 1 at 0.3 eV, the lowest energy that is looked at, so no onset is given. A clear window, in which it stays under 1 just above the plasmon, is looked for only where the plasmon lies under 5 eV.", "At 633 nm, by axis, ε is −5.9 + 13i across c and 7.5 + 14i along c. Depending on the polarisation, it reflects 58% across c and 42% along c, a contrast of 16 points.", "The absorption of a small sphere of it in water has no strong, clear peak between 0.5 and 5 eV, but rises to 79 μm² per μm³ by 5 eV. The sphere's plasmon needs ε₁ near −3.5 and a small ε₂.", "From 1.00 eV to 3.06 eV, ε₁ is negative for one polarisation and positive for another, and that is the widest of several such stretches. But to count as hyperbolic it has to be larger in size than ε₂ in both, and no such range is 0.05 eV wide. Within that stretch it comes nearest at 1.24 eV, where ε is −24 + 26i across c and 8.0 + 13i along c."]}, "run_times": {"this_property": ["r²SCAN single point with independent-particle optics (5 atoms, 600 k-points, 79 bands, k·p interpolation between the k-points): 56 s on 4 vCPUs (AMD EPYC)."]}}